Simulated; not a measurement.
{"formula": "CaAlSiH", "space_group": "P3m1", "property": "relaxed structure and formation energy", "method": {"name": "r²SCAN", "program": "dft", "known_error": "On compounds other than oxides and halides in our tests, it missed measured formation enthalpies by 0.06 eV per atom and volumes by 1.6% on average. Its competing phases and elements may have used one too. Put on one zero, their energies agreed within 0.13 meV per atom in nine of ten, but about one magnetic run in fifty ended in another state."}, "notes": ["A learned potential took the relaxation's first steps, and DFT finished it. No distortion of lower symmetry was looked for, except any that an order of spins or orbitals brings, so the crystal may be unstable against one.", "The hull is built from a list of measured and predicted phases of these elements, in the same method. Most of those were relaxed by a learned potential and then loosely by DFT, which in a few left the potential's cell as it was.", "The formation energy leaves out zero-point energy, which matters with so much hydrogen.", "The formation energy is relative to fcc Ca, fcc Al, diamond Si and H₂ molecules.", "Our list of phases has no other structure of this formula, so none was compared."], "caution": "Some of these results are doubtful; see the notes after them.", "structure": {"cell": {"a": 4.126, "c": 4.732}, "sites": [["Ca", "1a", 0, 0, 0], ["Al", "1b", "1/3", "2/3", 0.4578], ["Si", "1c", "2/3", "1/3", 0.5671], ["H", "1b", "1/3", "2/3", 0.0916]], "relaxed_in": "r²SCAN", "before_relaxation": {"source": "a calculated one from the Materials Project", "space_group": "P3m1", "cell": {"a": 4.143, "c": 4.698}, "sites": [["Ca", "1a", 0, 0, 0], ["Al", "1b", "1/3", "2/3", 0.4572], ["Si", "1c", "2/3", "1/3", 0.566], ["H", "1b", "1/3", "2/3", 0.0839]]}}, "values": {"formation_energy_eV_per_atom": -0.469, "energy_above_hull_meV_per_atom": 5, "cohesive_energy_eV_per_atom": 3.64, "band_gap_eV": 0.64, "gap_is_direct": false, "least_direct_gap_eV": 1.45, "density_g_per_cm3": 2.29, "volume_Å3_per_atom": 17.44, "magnetic_order": "none", "dimensions_of_bonding": 3, "is_polar": true, "nearest_neighbours_Å": {"Al–H": 1.73, "Ca–H": 2.42, "Al–Si": 2.44}, "neighbours": {"Ca": "3 H at 2.42 Å, 3 Si at 3.14 Å and 3 Al at 3.22 Å [3 more Si at 3.59 Å]", "Al": "1 H at 1.73 Å, 3 Si at 2.44 Å and 3 Ca at 3.22 Å", "Si": "3 Al at 2.44 Å and 3 Ca at 3.14 Å [3 more Ca at 3.59 Å]", "H": "1 Al at 1.73 Å and 3 Ca at 2.42 Å"}, "lowest_mixture_of_other_formulas": [{"formula": "CaAl2Si2", "space_group": "P-3m1", "share_of_atoms": 0.625, "formation_energy_eV_per_atom": -0.356, "structure_is_from": "the Materials Project"}, {"formula": "CaH2", "space_group": "Pnma", "share_of_atoms": 0.375, "formation_energy_eV_per_atom": -0.673, "structure_is_from": "the Materials Project"}], "energy_above_that_mixture_meV_per_atom": 5}, "notes_on_the_results": {"notes": ["With a gap as narrow as this crystal's, r²SCAN can put the wrong valley lowest, as it does in Ge.", "Through its 3 H, Ca shares corners with 6 Ca (Ca–H–Ca 117°). That count leaves out Al and Si.", "The relaxed crystal is itself among the listed phases, one from the Materials Project, and the Materials Project or the COD lists a sample in its space group.", "No moments survive from a start with parallel spins.", "The band gap is indirect, from A to M. The least direct gap lies at M.", "At its size, the gap in r²SCAN is typically 20 to 40% too narrow, by our tests, and can be under half the real one."]}, "run_times": {"relaxation_and_ground_state": ["r²SCAN single point, 2 runs (4 atoms): 4 s (144 k-points, spin-polarised) and 6 s (648 k-points) on 4 vCPUs (Intel Xeon).", "r²SCAN relaxation (4 atoms, 288 k-points, 6 steps): 5 s on 4 vCPUs (AMD EPYC).", "r²SCAN single point with band energies, 2 runs (4 atoms, 448 k-points): 4 s (bands at 34 k-points) and 17 s (bands at 196 k-points) on 4 vCPUs.", "Together these used 2.4 vCPU-minutes."]}}